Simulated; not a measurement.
{"property": "XPS core-level shifts at a defect", "host": "germanium", "formula": "Ge", "space_group": "Fd-3m", "defect": "Zn on a site of Ge", "symbol": "Zn_Ge(-2)", "charge": -2, "series": ["Core-level shifts of the host's atoms around a guest on a site of Ge in germanium"], "method": "Every value is calculated by DFT, and not measured, in the plane-wave PAW program VASP 6.6.1. The cell has 216 sites, on the measured lattice (at 298 K, doi:10.1107/S0021889875010965), with one mean-value k-point, a cutoff of 410 eV, a finer grid for the density than usual and the PAW files Ge_GW and Zn. The Ge that gets a hole has Ge_d_GW instead, whose d shell is in the valence, both with the hole and without, but not in the relaxation or the table of atoms. The start is the lowest state of this charge in an earlier search of many sites, shapes and spins, in r²SCAN and HSE06. Its relaxation is in the meta-GGA r²SCAN, as a closed shell. That state's bonds, charges and core levels are used to choose at most three atoms, within 5.5 Å of the defect. On that structure, r²SCAN, the screened hybrid HSE06 and the GGA PBEsol give each one's binding energy as the difference of two total energies (ΔSCF), without and with a whole core hole. Its electron leaves the cell, the valence electrons relax, and the atoms and the other core electrons are held. The hole has no spin, and there is no spin–orbit coupling. Such an energy holds a constant of the PAW file, so only its shift is given, from a reference in the same supercell. Our own code aligns each cell with the perfect one by its far atoms' core levels, and takes out the potential of a charged defect's images, as Kumagai and Oba's point charges (Phys. Rev. B 89, 195205) in the crystal's calculated static permittivity. Bader charges are from critic2, with the smooth valence density summed in the whole density's basins, so they can differ from all-electron ones. The warm-ups start from neutral atoms' density, which in a charged cell draws a harmless warning from VASP's mixer (BRMIX).", "definitions": "A positive shift is to a higher binding energy. It's that between two peaks of one sample, with one Fermi level, in the limit of few defects. A defect that moves the Fermi level also moves all the peaks together, which isn't counted. A charged defect's own potential is counted, with no screening by free carriers or by a nearby defect of the other sign. The initial-state part is from the Kohn–Sham core level in the ground state, and the screening part is the rest, which is negative where the electrons screen the hole better than at the reference. The final state is the one that an SCF with a closed shell reached, and there are no satellites, widths or intensities. Few atoms lie beside a dilute defect, so a shift doesn't show that its peak could be seen. A small v is a vacancy.", "lab_check": "This method missed its lab check, whose mark was a mean miss of 25%. On 36 shifts of a host's atom with one or two known bonds changed, r²SCAN's mean miss was 0.63 eV, or 56% of the measured shifts' mean size (59% in HSE06 and 52% in PBEsol). Of the 34 that were measured at 0.3 eV or more, it gave 33 the right sign and 1 almost no shift, but it gave the smaller shift of Si–H in silicon the wrong sign. All are lines of O, C, Si, Ge or As, so no metal's line was checked, and none was measured at a lone defect in a bulk crystal. They are of the same bond at a surface, at an interface or in a film, where its strain, screening and charge differ. Our shift was too large in 13 of the 14 where our defect was charged (mostly O–H), and too small in 15 of the 22 where it was neutral. On 6 shifts between two forms of a guest, mostly in heavily doped or implanted samples, r²SCAN's mean miss was 2.55 eV (89%), with every sign right. Most of that miss is from two shifts in SiO₂ between forms of opposite charge, which it made about 2.5 times too large.", "known_error": "In our tests in r²SCAN, a cell about twice as large moved 35 shifts at 16 charged defects by a mean 0.02 eV (1.5% of their mean size) and at most 0.08, and 12 shifts at 6 neutral ones by a mean 0.04 eV (6%) and at most 0.15, at a deep defect in silicon. A cutoff of 600 eV with harder PAW files for the light elements moved 20 shifts by a mean 0.01 eV (0.7%). Like atoms' core levels in the perfect cells differ by up to 0.04 eV, and mostly by under 0.01, so a shift of under 0.1 eV means little. Searching 61 defects again, with three times the random moves, found a lower state at 7 of their 183 stable charges (4%).", "notes": ["Zn's own line isn't given, as this defect is the reference for Zn's other forms in this crystal.", "With one k-point, atoms that should be alike beside a deep defect in silicon can differ in their places and shifts, and the most shifted of them is the one given. This host's narrow gap probably gives it the same error."], "lines": [{"line": "Ge 2p", "atom": "Ge3", "which": "the Ge whose bonds the defect changes most, or one of several such, which is on or near a site of its own, 2.4 Å from the nearest part of the defect", "neighbours_in_r²SCAN": "1 Zn at 2.38 Å and 3 Ge at 2.44 Å", "Bader_charge_in_r²SCAN_e": -0.05, "against": "the line of Ge in the perfect crystal", "shift_eV": {"r²SCAN": -0.96, "HSE06": -0.98, "PBEsol": -0.86}, "agreement_between_methods": "The three methods agree on the sign. They span 0.12 eV, or 13% of their mean size.", "parts_in_r²SCAN_eV": {"initial_state": -0.96, "screening": 0.0}, "alignment_and_images_included_in_r²SCAN_eV": -0.31, "reference_sites_in_r²SCAN": [{"neighbours": "4 Ge at 2.45 Å", "Bader_charge_e": 0.0}]}], "structure_in_r²SCAN": {"shape": "One Zn lies on a 4-fold site of Ge, with 4 Ge at 2.37 to 2.38 Å.", "largest_force_eV_per_Å": 0.02, "triplet_above_the_closed_shell_at_this_structure_and_k_point_eV": 0.61, "nearest_and_most_shifted_atoms": {"columns": "atom, x, y and z (Å from the defect's middle), Bader charge (e), and initial-state shift (eV; Ge 2p) from its own site in the perfect crystal, or for one of the defect's own atoms from its reference. The initial-state shifts of Ge are rough here, with the d shell frozen, which has moved them by up to 0.6 eV, or more than their size", "rows": ["Zn1 0.000 0.000 0.000 +0.20 –", "Ge2 1.363 -1.386 -1.364 -0.05 -1.03", "Ge3 1.363 1.365 1.387 -0.05 -1.03", "Ge4 -1.388 1.365 -1.364 -0.05 -1.03", "Ge5 -1.374 -1.372 1.372 -0.04 -0.99", "Ge6 2.809 -0.047 -2.810 -0.01 -0.48", "Ge7 2.809 2.812 0.048 -0.01 -0.48", "Ge8 -0.050 2.812 -2.811 -0.01 -0.48", "Ge9 -0.040 -2.818 2.819 -0.01 -0.48", "Ge10 -2.820 -2.818 0.039 -0.01 -0.48", "Ge11 -2.820 -0.038 2.819 -0.01 -0.48", "Ge12 2.818 -2.825 -0.036 -0.01 -0.49", "Ge13 2.818 0.037 2.826 -0.01 -0.49", "Ge14 0.035 -2.825 -2.819 -0.01 -0.49", "Ge15 0.035 2.820 2.826 -0.01 -0.49", "Ge16 -2.827 0.037 -2.819 -0.01 -0.49"]}, "primitive_cell_Å": ["0.0000 2.8289 -2.8289", "-2.8285 -2.8288 0.0000", "0.0000 2.8289 2.8289"], "supercell_matrix": [[3, 6, 3], [3, 0, 3], [3, 0, -3]], "nearest_image_Å": 17}, "run_times": ["r²SCAN relaxation in VASP, with core levels and a triplet's single point (216 atoms): 1,571 s on 16 vCPUs (AMD EPYC).", "r²SCAN relaxation of the perfect cell in VASP, with core levels (216 atoms): 403 s on 16 vCPUs (AMD EPYC).", "r²SCAN single point in VASP, and its Bader charges in critic2, 2 runs (216 atoms): 897 to 1,069 s each on 16 vCPUs (AMD EPYC).", "r²SCAN single points without a core hole and with each, in VASP, from a semilocal warm-up, 2 runs (216 atoms): 906 to 1,184 s each on 16 vCPUs (AMD EPYC).", "HSE06 single point without a core hole, in VASP, from a semilocal warm-up, 3 runs (216 atoms): 1,335 to 3,405 s each on 16 vCPUs (AMD EPYC, Intel Xeon).", "HSE06 single point with a core hole, in VASP, from a semilocal warm-up, 2 runs (216 atoms): 1,995 to 2,674 s each on 16 vCPUs (AMD EPYC, Intel Xeon).", "PBEsol single points without a core hole and with each, in VASP, from a semilocal warm-up, 2 runs (216 atoms): 379 to 507 s each on 16 vCPUs (AMD EPYC).", "PBEsol single point without a core hole, in VASP, from a semilocal warm-up (216 atoms): 180 s on 16 vCPUs (AMD EPYC)."]}